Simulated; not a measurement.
{"material": "amorphous Co₆₅Fe₂₃B₆Zr₆", "nominal_atomic_percent": {"B": 6.0, "Co": 65.0, "Fe": 23.0, "Zr": 6.0}, "how_its_cells_were_made": "The learned potential PET-OMat-S 1.0 cooled 4 melts of about 100 atoms (starting temperature 2600 to 2900 K) at 71 to 230 K/ps, with its pressure corrected to DFT's, to 45% of their starting temperature, and then to 300 K in a few ps. VASP, in r²SCAN at one k-point, with collinear spin from a ferromagnetic start, then relaxed each glass's atoms and volume at 0 K. So fast a quench leaves more disorder than a real glass has, and the composition may really crystallise or unmix.", "cell": "Number 1 of 4. One cell's values scatter about the glass's.", "atoms_in_the_cell": {"B": 6, "Co": 64, "Fe": 23, "Zr": 6}, "structure": {"method": "A learned potential's quench, relaxed in r²SCAN by VASP.", "cubic_cell_side_angstrom": 10.441, "positions_angstrom": {"B": [[8.97, 6.46, 9.91], [7.1, 3.36, 6.37], [6.54, 2.18, 9.94], [10.16, 4.37, 5.74], [4.4, 4.75, 3.65], [0.09, 8.94, 3.18]], "Co": [[2.8, 7.22, 9.61], [9.29, 5.58, 1.53], [4.19, 0.0, 2.59], [0.6, 6.17, 10.0], [8.57, 1.27, 1.48], [4.08, 1.5, 6.37], [1.33, 5.64, 5.69], [4.68, 10.26, 4.84], [3.6, 7.73, 7.31], [7.96, 5.91, 8.27], [9.26, 8.92, 6.2], [7.58, 7.58, 4.75], [2.83, 7.46, 5.11], [8.43, 3.59, 4.91], [0.36, 9.78, 1.38], [1.36, 3.74, 9.41], [3.44, 3.69, 8.28], [0.24, 10.32, 5.02], [5.28, 7.95, 5.67], [7.78, 9.5, 1.33], [2.96, 5.09, 10.31], [9.4, 7.93, 8.5], [2.88, 9.05, 0.92], [6.55, 0.56, 3.02], [4.03, 0.3, 10.26], [4.9, 1.95, 8.9], [9.42, 7.12, 3.32], [5.92, 4.03, 4.65], [2.03, 9.43, 3.39], [5.53, 9.31, 1.18], [8.39, 1.74, 9.3], [0.18, 0.91, 2.98], [6.81, 1.64, 7.57], [4.81, 8.46, 9.59], [2.73, 9.4, 8.66], [1.06, 4.44, 1.3], [7.09, 2.77, 3.01], [0.4, 9.99, 7.75], [8.65, 9.43, 3.48], [7.38, 3.33, 0.82], [4.23, 5.68, 5.8], [8.9, 3.61, 7.26], [2.95, 2.53, 0.13], [5.12, 3.97, 10.33], [6.58, 0.14, 9.85], [1.51, 0.38, 10.06], [6.1, 8.81, 3.45], [7.17, 9.96, 5.48], [0.15, 4.95, 3.74], [1.42, 1.34, 6.41], [8.03, 9.99, 7.96], [0.2, 2.56, 4.84], [5.22, 3.56, 6.94], [5.6, 6.41, 3.9], [1.08, 7.76, 7.27], [2.34, 0.95, 1.76], [4.55, 2.29, 3.45], [0.32, 2.02, 0.74], [3.93, 8.11, 3.26], [5.9, 4.6, 2.21], [0.14, 1.72, 8.64], [2.54, 5.45, 3.61], [2.44, 1.09, 4.28], [7.83, 5.27, 3.49]], "Fe": [[8.63, 1.27, 4.19], [0.88, 8.53, 9.82], [0.89, 3.46, 7.23], [9.44, 3.28, 2.51], [10.3, 5.67, 7.84], [3.61, 3.95, 1.89], [7.23, 7.86, 7.14], [1.6, 2.92, 2.9], [9.42, 7.9, 0.86], [9.21, 6.23, 5.76], [2.66, 1.37, 8.29], [5.32, 1.83, 1.23], [6.31, 1.72, 5.23], [7.13, 5.6, 0.21], [0.57, 7.83, 4.89], [9.36, 10.14, 9.9], [6.86, 3.83, 8.62], [2.36, 5.67, 7.8], [9.2, 1.26, 6.63], [7.27, 7.23, 2.14], [7.19, 8.06, 9.81], [6.88, 5.52, 6.15], [2.51, 9.66, 6.08]], "Zr": [[9.39, 3.99, 9.9], [5.19, 6.03, 8.44], [1.43, 7.09, 1.99], [5.19, 9.93, 7.56], [2.95, 3.51, 5.37], [4.66, 6.72, 1.2]]}}, "density": {"method": "The volume that VASP's r²SCAN gave after the learned potential's quench.", "known_error": "Against 31 measured amorphous metals it was 3% high on average, and its root-mean-square error in a change was 9%.", "g_per_cm3": 8.27}}